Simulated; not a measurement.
{"formula": "BaFe(SeO4)2", "space_group": "P-1", "property": "effective masses", "method": {"name": "r²SCAN+U without spin–orbit coupling or phonons, as the bare bands' conductivity masses, averaged over each edge's carriers at 300 K", "program": "The DFT code and BoltzTraP2 26.3.1"}, "notes": ["A carrier's mass is the harmonic mean over directions.", "The distance to the next band is the least at one k-point, among the states within 0.1 eV of the edge.", "A density-of-states mass is that of one band with both spins which would hold as many carriers.", "The moments are held in their order, which a real crystal may have lost at 300 K. Another order, even of nearly the same energy, can halve or double a heavy mass.", "Values are capped at 50 mₑ. A heavier mass is only rough, and the interpolation's noise can make it far too light.", "These masses can depend strongly on the U, and with the same U two codes differed by a quarter in one of our tests. Real carriers in such a crystal may hop as small polarons, which are left out.", "Coordinates of k are in the reciprocal axes of the conventional cell.", "The remaining notes are on the crystal's structure and ground state.", "The crystal's structure is within 0.1 Å of space group R-3.", "In our tests on oxides, the gap in r²SCAN with a U missed measured ones by 0.5 eV on average, and was about as often too wide as too narrow.", "r²SCAN+U can choose the wrong magnetic order, or give one to a crystal that really has none.", "With a U, an order of the d orbitals can distort a crystal far more than it really does."], "caution": "Some of these results are doubtful; see the notes after them.", "values": {"electron_mass_mₑ": 0.54, "electron_masses_by_direction_mₑ": {"at 16° from a": 0.5, "at 14° from b": 0.51, "normal to the ab plane": 0.62}, "electron_density_of_states_mass_mₑ": 0.33, "effective_density_of_conduction_states_at_300_K_per_cm3": 4.8e+18, "conduction_bottom_at": "Γ", "distance_to_the_next_conduction_band_of_its_spin_eV": 1.2, "distance_to_the_conduction_bottom_of_the_other_spin_eV": 0.14, "hole_mass_mₑ": 19, "hole_masses_by_direction_mₑ": {"at 3° from [110]": 6.7, "at 15° from [1−10]": "over 50", "at 15° from the normal to the ab plane": "over 50"}, "hole_density_of_states_mass_mₑ": 13, "effective_density_of_valence_states_at_300_K_per_cm3": 1.2e+21, "valence_top_at": "zone-boundary point k = (0.5, −0.5, 0)", "distance_to_the_next_valence_band_of_its_spin_eV": 2.27, "distance_to_the_valence_top_of_the_other_spin_eV": 1.36}, "structure": {"cell": {"a": 5.038, "b": 5.061, "c": 8.101, "alpha": 108.05, "beta": 90.21, "gamma": 119.64}, "sites": [["Ba", "1a", 0, 0, 0], ["Fe", "1f", 0.5, 0, 0.5], ["Se", "2i", 0.2426, 0.4868, 0.729], ["O", "2i", 0.0949, 0.8609, 0.3303], ["O", "2i", 0.2263, 0.7608, 0.6674], ["O", "2i", 0.3161, 0.6322, 0.9476], ["O", "2i", 0.4676, 0.5615, 0.3317]], "relaxed_in": "r²SCAN+U (U = 2.5 eV on Fe)", "starting_structure": "a calculated one from the Alexandria database"}, "ground_state": {"method": "r²SCAN+U", "program": "dft", "energy_above_hull_meV_per_atom": 66, "magnetic_order": "ferromagnetic", "kind_of_order_is_decided_in_this_method": false}, "notes_on_the_results": {"notes": ["Holes, whose edge lies at the zone-boundary point k = (0.5, −0.5, 0): 6.66 mₑ at 3° from [110], 120 at 15° from [1−10] and 500 at 15° from the normal to the ab plane, with a harmonic mean of 18.7. Their density-of-states mass, that of one band with both spins which would hold as many carriers as all their valleys do, is 13.3 mₑ. At the edge's own wavevector, the next band of its spin lies 2.51 eV lower. Among the states within 0.1 eV of the edge, that vertical distance falls to about 2.27 eV. The other spin's edge lies about 1.36 eV lower.", "The remaining notes are on the crystal's structure and ground state.", "The crystal's relaxation began in space group R-3 with 12 atoms in the primitive cell, and didn't keep that symmetry.", "The magnetic order is undecided, since the lowest states are too close to rank with confidence.", "The gap depends on the order: in r²SCAN+U and on the same k-points, another state, with opposed spins and no net moment, has a gap that is 0.07 eV wider."], "on_the_method": {"known_error": "We have no test on magnets or on bands as narrow as its holes', whose masses depend strongly on the functional and the U, and whose real carriers often hop as small polarons."}}, "run_times": {"this_property": ["r²SCAN+U single point with band energies, 6 runs (12 atoms, 256 k-points, spin-polarised): from 17 s (bands at 1 k-point) to 49 s (bands at 320 k-points) on 16 vCPUs (AMD EPYC), summing to 3.1 min.", "BoltzTraP2, band interpolation and Boltzmann transport (12 atoms, 3 bands, 588 irreducible k-points): 10 s on 4 vCPUs (Intel Xeon).", "Together these used 50 vCPU-minutes."]}}